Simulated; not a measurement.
{"formula": "FeGe2", "space_group": "I4/mcm", "property": "relaxed structure and ground state", "method": {"name": "AM05", "program": "VASP 6.6.1", "in_general": "The crystal is relaxed with density functional theory in VASP, a plane-wave PAW code, using AM05, a GGA functional, with spin. DFT starts from a learned potential's guess (PET-MAD or PET-OMat) where that lies near the starting structure, and from the starting structure too where the guess goes far. A few collinear magnetic orders are tried wherever a moment survives, and the relaxation keeps the starting symmetry unless such an order lowers it. All this is at 0 K, for perfectly ordered crystals, without zero-point energy, spin–orbit coupling, a Hubbard U or long-range dispersion forces. VASP gives the energies, forces and stresses, and our own optimiser moves the atoms and the cell, with the stress corrected for the finite cutoff."}, "structure": {"cell": {"a": 5.804, "c": 4.866}, "sites": [["Fe", "4a", 0, 0, 0.25], ["Ge", "8h", 0.1565, 0.6565, 0]], "relaxed_in": "AM05", "starting_structure": "a calculated one from the Materials Project", "before_relaxation": {"space_group": "I4/mcm", "cell": {"a": 5.919, "c": 4.903}, "sites": [["Fe", "4a", 0, 0, 0.25], ["Ge", "8h", 0.1549, 0.6549, 0]]}}, "values": {"volume_Å3_per_atom": 13.66, "density_g_per_cm3": 8.15, "formation_energy_eV_per_atom": -0.161, "band_gap_eV": 0.0, "magnetic_order": "antiferromagnetic", "net_spin_moment_μB_per_formula_unit": 0.0, "largest_atomic_spin_moment_μB": 1.33}, "notes_on_the_results": {"notes": ["Relaxed FeGe₂: space group I4/mcm, 6 atoms in the primitive cell, 13.66 Å³ per atom, 8.15 g/cm³", "Neighbours: Fe has 2 Fe at 2.43 Å and 8 Ge at 2.51 Å. Ge has 4 Fe at 2.51 Å and 3 Ge (1 at 2.57 and 2 at 2.88 Å).", "Formation energy: −0.161 eV per atom, from hcp Fe (space group P6_3/mmc, antiferromagnetic in AM05, unlike the real metal; AM05 puts this form 46 meV per atom lower than bcc Fe) and Ge (space group Fd-3m).", "Magnetism: antiferromagnetic, with no net moment. Spins are parallel out to 2.43 Å, and opposed in all of the Fe–Fe pairs at 4.10 Å and in all at 4.77 Å. The spins form alternating (100) layers, 2.9 Å apart. The moments within atomic spheres, whose radii are about 0.4 of each atom's shortest bond and so grow with it, are Fe ±1.33 μB.", "This is the lowest state found from 17 collinear starts. On the structure relaxed from parallel spins, rougher runs with fewer k-points give the states these energies in meV per Fe, by the share of Fe–Fe pairs that are opposed: this order (none at 2.44 Å, all at 4.09 Å and none at 5.79 Å), −25; none at 2.44 Å, half at 4.09 Å and all at 5.79 Å, −22; none at 2.44 Å, 3/4 at 4.09 Å and half at 5.79 Å, −16.5; none at 2.44 Å, half at 4.09 Å and half at 5.79 Å, −8.7; parallel, 0. With each relaxed and with the full k-points, this state lies 23 meV per Fe below parallel spins. The list leaves out further states, from +48 up.", "Band gap (AM05): none, so it is a metal. The density of states at the Fermi level, averaged over about 0.1 eV, is 0.33 per eV per atom."]}, "run_times": {"this_calculation": ["VASP, AM05 single point, 19 runs: from 29 s (6 atoms, 7×7×7 k-mesh, spin-polarised, light settings) to 4.5 min (12 atoms, 180 k-points, spin-polarised, light settings) on 16 vCPUs, summing to 32 min.", "VASP, AM05 single point, 5 runs (24 atoms, spin-polarised): from 2.9 min (72 k-points, light settings) to 14 min (96 k-points, light settings) on 32 vCPUs, summing to 37 min.", "The learned potential PET-OMat, finite-difference Hessian to precondition DFT's relaxation, 5 runs: from 7 s (6 atoms) to 18 s (24 atoms) on 4 vCPUs, summing to 59 s.", "VASP, AM05 relaxation, 3 runs (spin-polarised): from 2.8 min (6 atoms, 576 k-points, 3 steps) to 12 min (12 atoms, 288 k-points, 4 steps) on 16 vCPUs (AMD EPYC), summing to 17 min.", "VASP, AM05 relaxation, 2 runs (24 atoms, 75 k-points, spin-polarised): 19 min (6 steps) and 66 min (5 steps) on 32 vCPUs.", "VASP, AM05 single point with band energies (12 atoms, 288 k-points, bands at 98 k-points, spin-polarised): 10 min on 16 vCPUs (AMD EPYC).", "Together these used 81 vCPU-hours."]}}